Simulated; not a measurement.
{"formula": "CaMnF5", "space_group": "C2/c", "property": "electric field gradients and quadrupole couplings", "method": {"name": "r²SCAN+U (U = 1.7 eV on Mn)", "program": "dft", "known_error": "In our tests on 74 crystals, none a known magnet or with a U, 83 quadrupole couplings lay typically 10% from the measured ones, but small ones can be far off, and in four salts with nearly degenerate d orbitals Fe's Mössbauer splittings were mostly 1.6 to 3 times too large."}, "notes": ["The gradients are for atoms at rest. Vzz is the tensor's principal value of largest size. A coupling is the size of eQVzz/h, for the isotope's tabulated quadrupole moment Q (Stone, IAEA, INDC(NDS)-0833, 2021). A site's number counts its element's sites in the structure's order.", "The gradients are those of the magnetic state, whose order, uneven filling of the orbitals or slight distortion can give a site a gradient or an asymmetry that the structure's symmetry forbids. Where it makes a site's atoms differ, the largest is given. An NQR line leaves out the hyperfine field of that order, which would split it.", "The remaining notes are on the crystal's structure and ground state.", "In our tests on five chlorides and bromides, the gap in r²SCAN with a U was up to 1.5 eV too narrow. We have tested no fluoride, whose gap may be several eV too narrow.", "r²SCAN+U can choose the wrong magnetic order, or give one to a crystal that really has none."], "caution": "Some of these results are doubtful; see the notes after them.", "structure": {"cell": {"a": 9.008, "b": 6.377, "c": 7.876, "beta": 116.19}, "sites": [["Ca", "4e", 0, 0.4552, 0.25], ["Mn", "4a", 0, 0, 0], ["F", "4e", 0, 0.0946, 0.25], ["F", "8f", 0.0103, 0.2971, 0.9681], ["F", "8f", 0.2253, 0.0161, 0.6167]], "relaxed_in": "r²SCAN+U (U = 1.7 eV on Mn)", "starting_structure": "a measured one from the Crystallography Open Database"}, "values": {"sites": {"Ca": {"Vzz_1e21_V_per_m2": 1.08, "asymmetry": 0.88, "isotope": "43Ca", "quadrupole_coupling_size_MHz": 1.06, "highest_NQR_line_MHz": 0.209}, "Mn": {"Vzz_1e21_V_per_m2": -6.85, "asymmetry": 0.72, "Vzz_axis": "at 90° to its shortest bond (to F)", "isotope": "55Mn", "quadrupole_coupling_size_MHz": 54.7, "highest_NQR_line_MHz": 15.2}, "F1": {"Vzz_1e21_V_per_m2": 6.18, "asymmetry": 0.84}, "F2": {"Vzz_1e21_V_per_m2": 7.97, "asymmetry": 0.58}, "F3": {"Vzz_1e21_V_per_m2": 11.8, "asymmetry": 0.04}}}, "ground_state": {"method": "r²SCAN+U", "program": "dft", "energy_above_hull_meV_per_atom": 0, "magnetic_order": "antiferromagnetic"}, "notes_on_the_results": {"notes": ["By Löwdin's projections, Mn's d orbitals hold 4.85 electrons, and dxy + dx²−y² − (dxz + dyz)/2 − dz² is −0.49, with z along the axis of Vzz. These counts move charge from anions to cations, so they compare only between sites with like neighbours, and to about 0.03 electron. A positive imbalance makes Vzz more positive, but uneven p orbitals, which aren't counted, often outweigh it.", "Where the asymmetry is near 1, Vzz's sign and axis say little.", "The remaining notes are on the crystal's structure and ground state.", "The crystal's relaxation began in space group P2/c with 28 atoms in the primitive cell, and ended within 0.03 Å of the higher symmetry of space group C2/c.", "The electrons with a U may settle in several states, and this is the lowest that a search found in this cell."]}, "run_times": {"this_property": ["r²SCAN+U single point with electric field gradients (28 atoms, 100 k-points, spin-polarised): 20 s on 16 vCPUs (AMD EPYC).", "r²SCAN+U single point (28 atoms, 100 k-points, spin-polarised): 29 s on 16 vCPUs (AMD EPYC).", "Together these used 13 vCPU-minutes."]}}